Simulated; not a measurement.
{"material": "amorphous In₈₈W₁₂ oxide", "nominal_atomic_percent": {"In": 32.84, "O": 62.69, "W": 4.48}, "how_its_cells_were_made": "The learned potential PET-MAD-S 1.6 cooled 6 melts of about 100 atoms (starting temperature 3200 to 3800 K) at 69 to 84 K/ps, with its pressure corrected to DFT's, to 45% of their starting temperature, and then to 300 K in a few ps. VASP, in r²SCAN+rVV10 without spin, then relaxed each glass's atoms and volume at 0 K. Springs kept the hot anions from pairing. So fast a quench leaves more disorder than a real glass has, and the composition may really crystallise or unmix.", "cell": "Number 4 of 5. One cell's values scatter about the glass's.", "atoms_in_the_cell": {"In": 32, "O": 63, "W": 5}, "structure": {"method": "A learned potential's quench, last relaxed in r²SCAN+rVV10 by our DFT code.", "cubic_cell_side_angstrom": 11.063, "positions_angstrom": {"In": [[7.02, 6.66, 4.05], [5.13, 8.37, 6.64], [4.85, 9.41, 3.35], [3.31, 3.45, 8.87], [9.95, 3.16, 3.29], [2.36, 6.42, 7.44], [2.14, 0.55, 8.09], [5.19, 4.99, 6.63], [6.54, 3.31, 3.43], [10.78, 6.29, 5.13], [8.32, 5.68, 7.12], [2.32, 1.02, 3.06], [3.68, 9.04, 9.5], [3.83, 6.34, 3.8], [10.63, 3.08, 7.83], [1.09, 3.33, 0.14], [8.87, 2.04, 0.28], [5.65, 0.58, 1.16], [0.44, 8.81, 8.26], [1.11, 9.15, 2.69], [7.02, 7.59, 9.25], [10.24, 6.38, 1.98], [4.94, 0.97, 6.07], [4.29, 3.6, 0.91], [7.88, 2.35, 6.16], [10.46, 5.78, 9.78], [2.56, 0.32, 0.18], [6.84, 2.96, 9.19], [2.29, 9.17, 5.61], [6.08, 11.01, 9.0], [0.01, 0.68, 5.51], [8.1, 0.41, 3.34]], "O": [[9.07, 10.06, 4.85], [2.56, 2.28, 1.32], [5.8, 5.02, 4.56], [6.59, 1.43, 4.75], [3.36, 1.6, 4.82], [8.97, 2.86, 9.42], [9.84, 8.14, 0.57], [0.94, 10.34, 6.93], [7.34, 9.99, 7.11], [8.71, 6.99, 5.42], [3.83, 10.82, 2.17], [6.72, 8.46, 5.14], [2.81, 4.56, 10.74], [1.75, 4.61, 6.38], [4.4, 9.95, 5.38], [4.03, 6.67, 5.86], [1.13, 10.91, 1.59], [5.14, 2.3, 2.25], [1.31, 2.06, 6.86], [3.16, 4.32, 4.16], [8.84, 6.66, 8.91], [0.65, 5.67, 0.54], [1.92, 10.08, 9.63], [1.06, 2.54, 4.29], [10.81, 5.03, 3.49], [1.33, 10.59, 4.31], [9.66, 1.58, 6.81], [4.91, 2.87, 10.06], [0.99, 7.51, 6.24], [4.55, 10.72, 10.61], [9.12, 5.33, 0.38], [6.52, 1.48, 7.64], [3.71, 7.16, 10.37], [9.19, 11.01, 1.05], [10.18, 4.9, 6.81], [9.66, 8.63, 7.22], [6.99, 1.15, 10.6], [0.52, 4.1, 9.31], [4.15, 0.21, 7.85], [8.31, 3.72, 4.59], [10.84, 7.76, 3.4], [3.28, 5.81, 1.82], [5.56, 8.95, 8.68], [5.39, 7.46, 2.99], [7.73, 9.49, 10.1], [6.69, 7.28, 0.24], [8.0, 2.3, 2.18], [6.03, 4.75, 1.69], [6.48, 6.76, 7.37], [3.09, 8.47, 7.54], [6.89, 4.84, 10.21], [8.14, 6.18, 2.41], [2.09, 1.88, 9.72], [1.05, 7.02, 9.16], [10.55, 2.8, 1.25], [6.62, 10.36, 2.5], [7.02, 4.03, 7.27], [1.79, 7.99, 1.0], [9.86, 1.21, 3.91], [10.39, 10.13, 9.61], [2.81, 8.28, 3.73], [3.9, 5.31, 8.26], [3.96, 3.08, 6.7]], "W": [[8.35, 8.99, 6.05], [2.41, 3.25, 5.37], [2.44, 6.46, 0.38], [9.31, 9.68, 10.93], [7.28, 5.67, 0.7]]}}, "density": {"method": "The volume that VASP's r²SCAN+rVV10 gave after the learned potential's quench.", "known_error": "It was 4% from the measured density (root mean square) in 45 oxide glasses and dense films.", "g_per_cm3": 6.87}, "thermal_conductivity": {"method": "Calculated by the harmonic theory of Allen and Feldman, in r²SCAN+rVV10 without spin, by our plane-wave PAW DFT code. That relaxed the cell's atoms again at its volume, to 0.003 eV/Å, and found its force constants by perturbation theory, at 500 eV and Γ. They were interpolated to 4×4×4 wavevectors, with the long-ranged forces of the Born charges. A mode's diffusivity sums its couplings to the others by the heat flux, and we gave that sum's delta function a Gaussian's standard deviation of 1 meV, which is four spacings of the lower half of the modes. The modes have Bose–Einstein statistics, and the structure is frozen at every temperature. Anharmonicity, the long free paths of sound waves, any electrons' heat and a film's interfaces are left out.", "known_error": "It usually reads low, and it failed its check on films. For about 55 bulk oxide glasses at room temperature, it gave a median 0.8 of the measured value, and 0.65 to 1.1 for eight in ten. About a quarter of those were measured as diffusivities, which we multiplied by our own heat capacities. For 19 oxide and nitride films the median was 0.8 too, but that range was 0.5 to 1.6, and it predicted the changes between one laboratory's films no better than assuming none. In–Zn and In–Ga–Zn oxides read 0.45 to 0.75, and no oxide of Hf or Zr could be checked. Other temperatures are nearly unchecked, and the cold values can be much lower still, as Si₃N₄'s was at 100 K.", "at_300_k_w_per_m_k": 0.703, "along_x_y_and_z_at_300_k_w_per_m_k": [0.699, 0.687, 0.721], "by_temperature_w_per_m_k": {"100 K": 0.402, "150 K": 0.522, "200 K": 0.606, "250 K": 0.663, "300 K": 0.703, "400 K": 0.751, "500 K": 0.776, "600 K": 0.792}}, "dielectric_response": {"method": "Perturbation theory in r²SCAN+rVV10 by our DFT code, on a shifted 2×2×2 mesh, with the ions' part from the harmonic modes at Γ. One soft mode can dominate that part in a cell.", "known_error": "These weren't themselves checked against measurements. In 356 oxide cells both constants were a median 2% above those of a method in VASP, whose static constant erred by about 25% against measured oxides. That one was 1.6 to 1.8 times too high for five of nine films with much La or Zr, and only 0.4 to 0.6 of the four highest measured constants, those of Nb₂O₅, SrTa₂O₆, LaLuO₃ and a bismuth borate.", "electronic_dielectric_constant": 4.33, "static_dielectric_constant": 14.2, "mean_born_charges_e": {"In": 3.33, "O": -2.11, "W": 5.27}}, "notes_on_the_results": {"remarks": ["One melt gave no relaxation. The relaxation stalled."]}, "run_times": ["r²SCAN+rVV10 relaxation, perturbation theory with a field and Allen–Feldman sums in our DFT code (100 atoms): 657 s on 16 vCPUs (AMD EPYC)."]}